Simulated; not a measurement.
{"formula": "CsEuSiS4", "space_group": "P2_12_12_1", "property": "vacancy", "of": {"defect": "Cs vacancy", "charge": 0}, "method": {"name": "r²SCAN+rVV10 supercell, relaxed in a fixed cell", "program": "dft", "known_error": "In 25 pure metals the vacancy's energy was 0.3 eV from the measured one on average and up to 1.1 eV off, and five vacancies other than O's in compounds with a gap were 0.2 to 1.1 eV too low; no alloy or metallic compound was checked, and of magnetic compounds only two oxides, whose O vacancies were 0.3 and 0.9 eV too high."}, "notes": ["It is in a ferromagnetic supercell of 112 atoms that repeats every 13.5 Å.", "Without a U, a semilocal functional misjudges the 4f shell of Eu. So a vacancy that changes the number of 4f electrons may be 1 eV or more off, and in an oxide one that adds to them is probably too cheap.", "In the compound the chemical potential of Cs is at most its element's, and wherever it is lower, the vacancy costs less by as much.", "This functional tends to spread holes that may really be localised, with a distortion and a deep level, and no starting structure was made to localise a single one.", "Only the neutral defect was calculated, though in a crystal with a gap a charged one may cost less.", "The remaining notes are on the crystal's structure and ground state.", "r²SCAN puts Eu's filled 4f levels too high, which narrows the gap of a compound of divalent Eu or closes it, and its volume can be 5% too small. It also binds trivalent Eu too weakly, by about 0.6 eV for each Eu atom beyond its usual error, in our test against measurement.", "Beside the open 4f shell of trivalent Ce, Eu or Yb, the gap in r²SCAN+rVV10 usually opens at the 4f levels, and was 4 to 8 times too narrow in our tests on five oxides.", "r²SCAN+rVV10 can choose the wrong magnetic order, or give one to a crystal that really has none."], "caution": "The crystal's structure or ground state is in some doubt; see the notes after the results.", "structure": {"cell": {"a": 6.466, "b": 6.761, "c": 17.56}, "sites": [["Cs", "4a", -0.0094, 0.0098, 0.0324], ["Eu", "4a", 0.2118, 0.529, 0.7254], ["Si", "4a", 0.2152, 0.0192, 0.3357], ["S", "4a", 0.0432, 0.5169, 0.0915], ["S", "4a", 0.0674, 0.7514, 0.8569], ["S", "4a", 0.1116, 0.2467, 0.8468], ["S", "4a", 0.113, 0.0689, 0.2223]], "relaxed_in": "r²SCAN+rVV10", "starting_structure": "a measured one from the Crystallography Open Database"}, "values": {"formation_energy_with_its_atom_put_in_its_element_eV": 4.66, "the_same_with_no_atom_moved_eV": 4.72, "element_as": "bcc Cs (space group Im-3m)", "change_of_net_moment_muB": -1.0}, "ground_state": {"method": "r²SCAN+rVV10", "program": "dft", "energy_above_hull_meV_per_atom": 0, "magnetic_order": "ferromagnetic", "kind_of_order_is_decided_in_this_method": false}, "notes_on_the_results": {"notes": ["Relaxing moves the nearest atoms: 8 S by 0.01 Å outwards on average; 1 Si by 0.01 Å inwards.", "The crystal's gap in r²SCAN+rVV10 is 0.12 eV, and the vacancy leaves 1.0 holes in the valence band or near it.", "A learned potential (PET-OMat) gave DFT its first guess. It also pushed the atoms around this vacancy to look for other minima, and the lowest that it reached in that way led DFT to a higher form. Also relaxed: the same site from a pushed guess, 0.11 eV higher (its largest move is S's 1.31 Å, its shortest new contact is S–S at 2.11 Å and its highest filled level lies about 0.1 eV above the valence band).", "The remaining notes are on the crystal's structure and ground state.", "Learned potentials relaxed some other structures of this formula and put them higher, and DFT didn't calculate them, so one may still be lower.", "Its Eu has a moment of about 6 μB, which marks it as trivalent, or nearly so. The real trivalent ion has no moment in its ground state, since its orbital moment, which is left out here, cancels its spin. r²SCAN+rVV10 also puts its one empty majority-spin 4f level at or just above the Fermi level, which closes any real gap or makes it far too narrow.", "The magnetic order is undecided, since the lowest states are too close to rank with confidence."]}, "run_times": {"this_property": ["The learned potential PET-OMat, relaxations of a supercell with a vacancy (111 atoms, 1 defect position): 53 s on 16 vCPUs (Intel Xeon).", "r²SCAN+rVV10 relaxation in a fixed cell, 3 runs (4 k-points, spin-polarised): from 2.1 min (112 atoms, 5 steps) to 4.2 min (111 atoms, 7 steps) on 16 vCPUs (AMD EPYC), summing to 8.9 min.", "r²SCAN+rVV10 single point, 7 runs (spin-polarised): from 35 s (28 atoms, 16 k-points) to 12 min (111 atoms, 3×3×3 k-mesh) on 16 vCPUs, summing to 27 min.", "Together these used 9.7 vCPU-hours.", "Its runs, timed or not, include those on the perfect crystal, but not any shared ones behind its element's energy."]}}